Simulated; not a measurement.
{"fragment": "SiH3Cl", "formula": "SiH3Cl", "covered_by": "F*, 24 in the cell, or 15.7 a nm²", "face": "TaSi₂(10-12)", "about": "Part of a network of reactions for the thermal atomic layer deposition of TaSi2 on itself. The slab was cut from the crystal at rev-vdW-DF2's lattice (a = 4.800, c = 6.586 Å), and is 7.6 Å thick, with its lowest 52% of atoms held and Si outermost. In rev-vdW-DF2 it had the lowest surface energy of 24 endings of 6 low-index faces that aren't polar, each in its smallest cell, at chemical potentials midway between those of the film's equilibria with its two neighbouring solids. In rev-vdW-DF2's tests of this slab with Cl, CO and an adatom, a finer k-mesh than the energies' moved an energy of adsorption by up to 0.009 eV (0.6%), a wider cell (where the site was the same) by 0.01 eV (0.7%), and more held layers by 0.06 eV (3.8%), where the percentages are of those energies' mean size.", "method": "Plane-wave PAW DFT in our DFT code. rev-vdW-DF2 made the structures and vibrations, from starts that learned potentials proposed, and r²SCAN+rVV10, optB88-vdW and RPBE are single points on those structures. optB88-vdW is close kin to rev-vdW-DF2, so their agreement shows little. RPBE has no dispersion, so it binds large fragments too weakly, to the slab and to each other. A star marks what is adsorbed. Energies are electronic, with no zero-point energy unless they say so. PET-MAD ran with D3 dispersion. The slab is Ta27Si60, with its lowest 45 atoms held, in a cell of 1.53 nm² by 27.5 Å, with a dipole correction. Its k-mesh is 2×2 shifted for structures and 3×3 shifted for energies, which are extrapolated from a Gaussian smearing of 0.2 eV. Each energy had a search for lower electronic states. rev-vdW-DF2's also tested for a magnet, and the other methods have spin only where it found one. In a bond or a structure the slab's atoms are marked (s) and the layer's (l), and z is from the slab's highest atom under the layer alone. Atoms count as bonded within 1.22 times the sum of their covalent radii plus 0.1 Å, and hollows of different stacking aren't told apart. Wavenumbers are with the slab held still, so by the reduced mass the stretch of a bond to one of its atoms is too low, by up to about half where that atom is much the lighter. The layer is held still too, so the stretch of a heavy atom's bond to one of its light atoms can be several times too low. The layer's copies are spectators, and whatever the equation names is added to them. Every structure has that same count, which stay whole on the slab but are arranged anew, and its energy is taken against the layer alone, as its own search arranged it, which needn't be the lowest way. What is added can squeeze the spectators into the rest of a small cell, which can cost more than on a wide face at this coverage. Only a metal atom that is added, bare or in a complex, may bond to spectators, and not if one of its ligands is their like. Any other bond to one counts as another species, and so as another step. Whether such a layer would form, or last at a process's temperature, isn't tested here.", "the_layer_alone_in_rev-vdW-DF2": {"copies_by_their_bonds": {"F to 1 Si": 12, "F to 1 Si and 1 Ta": 11, "F to 2 Si": 1}, "it_rebuilds_the_face": "It moves atoms of the slab by up to about 1.8 Å."}, "known_errors": ["Against 9 binding energies of H, O and small molecules on Ru, Rh and Ir, derived from measurements, the mean absolute error was 0.33 eV (29% of the mean size) in rev-vdW-DF2, 0.49 (43%) in r²SCAN+rVV10, 0.33 (29%) in optB88-vdW and 0.29 (25%) in RPBE. In rev-vdW-DF2, all of them were too strong. RPBE's error is mostly that of NH₃ and two alkanes, which it binds too weakly or not at all. In rev-vdW-DF2, 7 differences between them of over 0.2 eV (0.61 on average) were 25% off, and 100% had the right sign. So rev-vdW-DF2 missed our pass mark (0.2 eV and 25%, with differences under 50% off and 85% right in sign). Trends between faces are barely tested. No measured case had a halogen, a precursor or a large ligand, or was on Mo or a compound.", "That check is of clean faces. Among spectators only two values were checked, water's binding among O on Ru and CO's barrier to burning among O on Rh (with 0.44 of a layer, against the measured 0.5), and the mean absolute error was 0.18 eV (20% of the mean size) in rev-vdW-DF2, 0.33 (37%) in r²SCAN+rVV10, 0.18 (21%) in optB88-vdW and 0.27 (30%) in RPBE. These are too few for a pass.", "A lower arrangement may exist. A fragment that is no step's reactant has seldom had such a start.", "Of 161 random states and tops on covered faces, a search twice as long from another seed found one lower by over 0.1 eV for 29 (18%), by 1.12 eV at most, and only a higher one for 25. It found one for 1 of the 2 that had none.", "In 14 random cases with no spin in the narrower cells, VASP's r²SCAN+rVV10 gave the saddles' heights over their two ends within 0.008 eV of this program's on average (1.0% of their mean size), and 0.04 eV at worst."], "search": "The learned potential PET-MAD relaxed 112 starts, and then 192 changes to the lowest. The starts brought the free molecule down onto the layer or into a hole in it, or took its poses from the clean face, so a lower form may lie behind a barrier. Some were set aside, as it broke up (26 starts); one of the slab's atoms left its site (7 starts). Another learned potential relaxed the lowest again. DFT relaxed 6 of the proposed structures.", "reaction": "SiH3Cl(g) → SiH3Cl*", "its_energy_eV": {"covered": {"rev-vdW-DF2": -0.38, "r²SCAN+rVV10": -0.4, "optB88-vdW": -0.51, "RPBE": 0.15, "range": "0.66 eV, 183% of their mean size (0.13 eV without RPBE)", "signs": "differ, but only by RPBE's"}, "clean": {"rev-vdW-DF2": -0.96, "r²SCAN+rVV10": -1.03, "optB88-vdW": -0.81, "RPBE": -0.19}}, "rise_from_the_clean_face_eV": {"rev-vdW-DF2": 0.59, "r²SCAN+rVV10": 0.64, "optB88-vdW": 0.3, "RPBE": 0.34, "range": "0.34 eV, 73% of their mean size (0.34 eV without RPBE)", "signs": "agree"}, "in_rev-vdW-DF2": {"bonded": "it lies clear of the slab", "bonded_on_the_clean_face": "Si to 1 Si and 2 Ta; H to 1 Ta (×2)", "bonds_to_the_slab_Å": "none, and the nearest contact is 3.51 Å", "own_bonds_Å": {"Si1–H2": 1.49, "Si1–H3": 1.49, "Si1–H4": 1.48, "Si1–Cl5": 2.09}, "bader_charge_e": 0.04, "bader_charges_e": {"Si1": 2.69, "H2": -0.63, "H3": -0.63, "H4": -0.64, "Cl5": -0.74}, "work_function_eV": {"the_layer_alone": 6.08, "with_it": 5.83}, "wavenumbers_cm-1": "31 46 49 59 74 141 501 635 641 913 925 929 2187 2206 2209", "to_the_nearest_spectators_Å": ["H3–F(l) 2.82", "H3–F(l) 3.03", "Cl5–F(l) 3.21"], "structure_Å": "Si1 0.00 0.00 2.56; H2 0.49 1.40 2.51; H3 0.87 -0.91 1.77; H4 -0.15 -0.48 3.96; Cl5 -1.89 -0.05 1.69; F(l) 3.10 -0.30 0.14; F(l) 0.76 -3.87 1.14; F(l) -4.04 0.25 -0.68"}, "notes": ["SiH3Cl* is bound differently on the clean face (Si to 1 Si and 2 Ta; H to 1 Ta (×2)), so the two faces' values are of unlike states."], "doubts": ["Some of these results are doubtful; see the notes after them."], "notes_on_the_results": {"doubts": ["SiH3Cl*, with the layer, moves an atom of the slab by about 1.81 Å, so it doesn't simply lie on the face as that was cut.", "In rev-vdW-DF2 1 of 6 starts of SiH3Cl* didn't stay as they were. The lowest of those became SiH2Cl* + H*, 0.73 eV above the given state, which may be short-lived.", "On PET-MAD 30 of 112 starts of SiH3Cl* broke up, so it may split where it reaches the slab, as most of those starts put it in a ready hole in the layer. Its state is only the lowest that stayed whole.", "On PET-MAD 7 of 40 starts of SiH3Cl* on the clean face broke up, so it may split as it lands. Its state is only the lowest that stayed whole."]}, "run_times": ["a search for a fragment's layers with the learned potential PET-MAD (123 atoms): 4,101 s on 16 vCPUs (AMD EPYC).", "anneals by molecular dynamics, and relaxations with a learned potential, and not DFT (111 atoms): 147 s on one shared H100.", "relaxations with a learned potential, and not DFT, 2 runs (111 to 116 atoms): 2 s each on one shared H100.", "rev-vdW-DF2 relaxation of a slab in our DFT code, 11 runs (111 to 116 atoms): 88 to 1,070 s each on 16 vCPUs (AMD EPYC, Intel Xeon).", "rev-vdW-DF2 single point on a slab in our DFT code, with a search for lower electronic states, 7 runs (111 to 116 atoms): 43 to 805 s each on 16 vCPUs (AMD EPYC, Intel Xeon).", "a search for a fragment's poses with the learned potential PET-MAD (92 atoms): 499 s on 16 vCPUs (AMD EPYC).", "a search for a fragment's poses among spectators with the learned potential PET-MAD (116 atoms): 2,934 s on 16 vCPUs (Intel Xeon).", "r²SCAN+rVV10 single point on a slab in our DFT code, with a search for lower electronic states, 4 runs (111 to 116 atoms): 234 to 655 s each on 16 vCPUs (AMD EPYC, Intel Xeon).", "optB88-vdW single point on a slab in our DFT code, with a search for lower electronic states, 4 runs (111 to 116 atoms): 71 to 275 s each on 16 vCPUs (AMD EPYC, Intel Xeon).", "RPBE single point on a slab in our DFT code, with a search for lower electronic states, 4 runs (111 to 116 atoms): 60 to 109 s each on 16 vCPUs (AMD EPYC, Intel Xeon).", "rev-vdW-DF2 force constants of an adsorbate by finite differences in our DFT code (116 atoms): 1,074 s on 16 vCPUs (Intel Xeon).", "rev-vdW-DF2 relaxation with a molecule's height held in our DFT code, with the learned potential PET-MAD choosing the steps (116 atoms): 385 s on 16 vCPUs (Intel Xeon)."]}